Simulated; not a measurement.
{"formula": "Sc3Cu2Ga", "space_group": "P-3m1", "property": "Bader charges", "method": {"name": "r²SCAN, with Bader's analysis of the density", "program": "our DFT code", "known_error": "In our tests on over 100 crystals, our DFT code's and VASP's mean charges of an element differed by 0.01 e in the median, and by about 0.3 e at most, in perchlorates, where our DFT code's match a calculation with all the electrons."}, "notes": ["Sites are numbered by element in the order of the structure's list, and are given only where an element's atoms differ by 0.05 e or more.", "A Bader charge is not an oxidation state: in a salt it's usually smaller, and in an alloy it also counts how the atoms share the space.", "Our own script averages the atoms' charges, and gives any maximum of the density on a bond between two like atoms of a non-metal or metalloid to those atoms.", "Electrons between the atoms, as in an electride, count as an atom's unless the density has a maximum there."], "structure": {"cell": {"a": 4.634, "c": 11.345}, "sites": [["Sc", "2c", 0, 0, 0.244], ["Sc", "2d", "1/3", "2/3", 0.0783], ["Sc", "2d", "1/3", "2/3", 0.5839], ["Cu", "1a", 0, 0, 0], ["Cu", "1b", 0, 0, 0.5], ["Cu", "2d", "1/3", "2/3", 0.8328], ["Ga", "2d", "1/3", "2/3", 0.3323]], "relaxed_in": "r²SCAN", "starting_structure": "a calculated one from the Alexandria database"}, "values": {"mean_charges_e": {"Sc": 1.48, "Cu": -1.41, "Ga": -1.62}, "charges_of_unlike_sites_e": {"Cu1": -1.59, "Cu2": -1.26, "Cu3": -1.4}, "mean_basin_volumes_Å3": {"Sc": 11.7, "Cu": 22.3, "Ga": 25.7}}, "ground_state": {"method": "r²SCAN", "program": "our DFT code", "energy_above_hull_meV_per_atom": 7, "magnetic_order": "none"}, "run_times": {"this_property": ["Our DFT code, r²SCAN single point with Bader charges (12 atoms, 540 k-points): 51 s on 4 vCPUs (AMD EPYC)."]}}